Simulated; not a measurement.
{"formula": "C7H14ClNS2Sn", "space_group": "P-1", "property": "relaxed structure and formation energy", "method": {"name": "r²SCAN+rVV10", "program": "dft", "known_error": "On molecular and organic crystals with hydrogen in our tests, none with a Hubbard U, it put 14 formation energies 0.1 eV per atom below their measured enthalpies, and made volumes 5% too small, on average. Its competing phases and elements may have used any of our builds. Put on one zero, their energies agreed within 0.13 meV per atom in nine of ten, but about one magnetic run in fifty ended in another state."}, "notes": ["The values with spin–orbit coupling rest on a further run, with no atom moved. All the others leave it out.", "The hull is built from a list of measured and predicted phases of these elements, in the same method. Most of those were relaxed by a learned potential and then loosely by DFT, which in a few left the potential's cell as it was.", "The formation energy leaves out zero-point energy, which matters with so much hydrogen.", "The cohesive energy is relative to free atoms, and not to free molecules.", "An organic compound can lie far above the hull and still keep, since its bonds change only over high barriers.", "The groups are judged by their atoms' distances, and leave out bonds to metals.", "A label such as H1 counts that element's sites, in the structure's order.", "Our list of phases has no other structure of this formula, so none was compared.", "In a crystal of molecules, the gap in r²SCAN+rVV10 was typically 35 to 45% narrower than by G₀W₀ in our tests."], "values": {"formation_energy_eV_per_atom": -0.185, "energy_above_hull_meV_per_atom": 161, "cohesive_energy_eV_per_atom": 4.12, "band_gap_eV": 3.73, "gap_is_direct": true, "least_direct_gap_eV": 3.73, "density_g_per_cm3": 1.93, "volume_Å3_per_atom": 10.91, "magnetic_order": "none", "formation_energy_with_spin_orbit_eV_per_atom": -0.185, "band_gap_with_spin_orbit_eV": 3.73, "least_direct_gap_with_spin_orbit_eV": 3.73, "covalent_groups_of_non_metals_per_formula_unit": {"C5H8NS2": 1, "CH3": 2}, "dimensions_of_bonding": 0, "is_polar": false, "nearest_neighbours_Å": {"H–C": 1.09, "N–C": 1.32, "C–S": 1.71, "Sn–C": 2.12, "Sn–Cl": 2.49}, "neighbours": {"N": "3 C (1 at 1.32 and 2 at 1.47 Å)", "H1, H2, H3, H4, H5, H6, H7, H8, H9, H10, H11, H12, H13 and H14": "1 C at 1.09 to 1.10 Å", "Sn": "2 C at 2.12 and 2.13 Å (130° apart), 1 Cl at 2.49 Å and 2 S at 2.51 and 2.75 Å", "C1 and C3": "2 H at 1.09 Å (107 to 108° apart) and 2 C at 1.52 to 1.53 Å (C–C–C 104°)", "C2 and C6": "2 H at 1.09 to 1.10 Å (108 to 109° apart), 1 N at 1.47 Å and 1 C at 1.52 Å (N–C–C 103 to 104°)", "C4 and C5": "3 H at 1.09 Å and 1 Sn at 2.12 to 2.13 Å", "C7": "1 N at 1.32 Å and 2 S at 1.71 and 1.74 Å", "S1 and S2": "1 C at 1.71 to 1.74 Å and 1 Sn at 2.51 to 2.75 Å (C–S–Sn 82 to 89°)", "Cl": "1 Sn at 2.49 Å"}, "lowest_mixture_of_other_formulas": [{"formula": "CH4", "space_group": "I-43m", "share_of_atoms": 0.481, "formation_energy_eV_per_atom": -0.258, "structure_is_from": "the Materials Project"}, {"formula": "NH4Cl", "space_group": "P-43m", "share_of_atoms": 0.231, "formation_energy_eV_per_atom": -0.706, "structure_is_from": "the Materials Project"}, {"formula": "C", "share_of_atoms": 0.173}, {"formula": "SnS2", "space_group": "P-3m1", "share_of_atoms": 0.115, "formation_energy_eV_per_atom": -0.521, "structure_is_from": "the Materials Project"}], "energy_above_that_mixture_meV_per_atom": 161}, "structure": {"cell": {"a": 6.241, "b": 9.772, "c": 10.087, "alpha": 83.88, "beta": 72.59, "gamma": 75.22}, "sites": [["N", "2i", 0.2517, 0.144, 0.1234], ["H", "2i", 0.0245, 0.9045, 0.9253], ["H", "2i", 0.1076, 0.0314, 0.6659], ["H", "2i", 0.0369, 0.5303, 0.8589], ["H", "2i", 0.077, 0.1231, 0.4616], ["H", "2i", 0.0873, 0.7466, 0.3138], ["H", "2i", 0.1788, 0.8458, 0.6835], ["H", "2i", 0.1266, 0.6179, 0.4504], ["H", "2i", 0.1845, 0.9458, 0.1099], ["H", "2i", 0.1417, 0.6023, 0.6869], ["H", "2i", 0.1358, 0.5643, 0.2845], ["H", "2i", 0.2305, 0.2774, 0.2791], ["H", "2i", 0.2401, 0.6387, 0.826], ["H", "2i", 0.2603, 0.9698, 0.3753], ["H", "2i", 0.4746, 0.1338, 0.247], ["Sn", "2i", 0.4611, 0.3784, 0.7341], ["C", "2i", 0.0357, 0.9394, 0.7044], ["C", "2i", 0.089, 0.0537, 0.1408], ["C", "2i", 0.1499, 0.0737, 0.3611], ["C", "2i", 0.1838, 0.5611, 0.7828], ["C", "2i", 0.1763, 0.6404, 0.339], ["C", "2i", 0.29, 0.165, 0.2561], ["C", "2i", 0.3393, 0.2099, 0.0064], ["S", "2i", 0.2947, 0.1736, 0.8528], ["S", "2i", 0.4946, 0.332, 0.0018], ["Cl", "2i", 0.4195, 0.3114, 0.5131]], "relaxed_in": "r²SCAN+rVV10", "before_relaxation": {"source": "a measured one from the Crystallography Open Database", "space_group": "P-1", "cell": {"a": 6.422, "b": 10.129, "c": 10.176, "alpha": 85.6, "beta": 72.95, "gamma": 75.97}, "sites": [["N", "2i", 0.2488, 0.1511, 0.1251], ["H", "2i", 0.008, 0.898, 0.921], ["H", "2i", 0.04, 0.017, 0.687], ["H", "2i", 0.077, 0.538, 0.838], ["H", "2i", 0.11, 0.106, 0.45], ["H", "2i", 0.137, 0.676, 0.298], ["H", "2i", 0.153, 0.854, 0.688], ["H", "2i", 0.164, 0.616, 0.429], ["H", "2i", 0.182, 0.978, 0.105], ["H", "2i", 0.184, 0.605, 0.698], ["H", "2i", 0.19, 0.554, 0.312], ["H", "2i", 0.217, 0.257, 0.286], ["H", "2i", 0.24, 0.623, 0.821], ["H", "2i", 0.297, 0.982, 0.363], ["H", "2i", 0.45, 0.132, 0.246], ["Sn", "2i", 0.448, 0.3729, 0.7439], ["C", "2i", 0.007, 0.9489, 0.7087], ["C", "2i", 0.0994, 0.0579, 0.1373], ["C", "2i", 0.165, 0.0731, 0.3538], ["C", "2i", 0.1975, 0.5553, 0.7809], ["C", "2i", 0.2054, 0.6406, 0.3314], ["C", "2i", 0.2848, 0.1703, 0.2582], ["C", "2i", 0.3281, 0.2166, 0.0127], ["S", "2i", 0.2828, 0.1821, 0.86], ["S", "2i", 0.4765, 0.3361, 0.0098], ["Cl", "2i", 0.4054, 0.3017, 0.5293]]}}, "measured": ["The calculation began from the structure of COD 2006519 (Othman et al., Acta Crystallographica C, 1997, doi:10.1107/S0108270197004861)."], "notes_on_the_results": {"notes": ["DFT reaches this structure both by itself and after a learned potential has taken the relaxation's first steps. No distortion of lower symmetry was looked for, except any that an order of spins or orbitals brings, so the crystal may be unstable against one.", "Its volume ends 8% smaller than in the measured structure from which it began. The calculation leaves out thermal and zero-point expansion.", "The strongest bonds, judged by their lengths, form separate SnC₇NH₁₄S₂Cl groups, and the shortest contact between those is H–H at 2.20 Å. Between atoms other than H it is C–C at 3.29 Å.", "The formation energy is relative to N₂ molecules, H₂ molecules, grey Sn, graphite, orthorhombic S₈ and Cl₂ molecules.", "No moments survive from a start with parallel spins.", "The band gap is direct, at the zone-boundary point k = (0.5, 0.5, 0.5). Here k is in the reciprocal axes of the conventional cell."]}, "run_times": {"relaxation_and_ground_state": ["The learned potential PET-MAD, first guess at the structure, which DFT may not use (52 atoms): 31 s on 4 vCPUs (Intel Xeon).", "r²SCAN+rVV10 single point, 3 runs (52 atoms): from 6 s (12 k-points) to 12 s (18 k-points, spin-polarised) on 16 vCPUs (AMD EPYC), summing to 30 s.", "r²SCAN+rVV10 relaxation, 3 runs (52 atoms): from 18 s (84 k-points, 2 steps) to 32 s (18 k-points, 14 steps) on 16 vCPUs (AMD EPYC), summing to 69 s.", "r²SCAN+rVV10 single point with band energies, 2 runs (52 atoms, 18 k-points): 13 s (bands at 38 k-points) and 20 s (bands at 105 k-points) on 16 vCPUs (AMD EPYC).", "r²SCAN+rVV10+SOC single point with band energies (52 atoms, 12 k-points, bands at 11 k-points): 15 s on 16 vCPUs (AMD EPYC).", "Together these used 41 vCPU-minutes."]}}